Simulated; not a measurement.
{"material": "amorphous Al₆₉Y₂₅Si₆ oxide", "family": "silicate glasses and oxynitrides", "design": {"base": "Al", "second": "Y", "second_percent": 25, "third": "Si", "third_percent": 6, "fourth": null, "fourth_percent": 0, "nitrogen": 0}, "nominal_atomic_percent": {"Al": 27.27, "O": 60.47, "Si": 2.37, "Y": 9.88}, "method": "One cell of this glass, which learned potentials quenched from the melt and DFT then relaxed. One cell's values scatter about the glass's. Springs kept the hot anions from pairing. So fast a quench leaves more disorder than a real glass has, and the composition may really crystallise or unmix. VASP then calculated the cells in r²SCAN+rVV10 at one k-point, without spin. A cell counts as relaxed if no force is over 0.15 eV/Å. A learned potential proposes how the ions follow a strain or a field, and directions in which it slides are pinned. That can leave one cell's modulus a fifth too high. The moduli are Voigt's averages, an upper bound. Neighbours are counted within 1.32 times the cation's usual distance to its three nearest anions, and their means are over the cations. The mean bond length averages each kind of bond's median. The formation energy is from the elements' crystals and molecules, whose runs had their own cutoff and k-meshes, with no correction. The electrons' responses are plain r²SCAN's. The spectrum is of independent electrons on a finer mesh, with the empty bands raised by HSE06's shift. Tauc's line is fitted where α is 30,000 to 200,000 per cm, and no gap is given where it ends well below the cells' lowest transitions. The index is at 633 nm, from ε∞ in a finite field, with that spectrum's dispersion.", "check_against_measurements": {"summary": "Against measurements on dense films and bulk glasses of oxides and oxynitrides, this method's mean error, and its root-mean-square error in a change, were: density 1% low and 5% (45 cases); Young's modulus 18% low and 21% (29 cases); index 1% high and 3% (34 cases); dielectric constant κ 3% low and 37% (76 cases); Tauc gap 13% low and 23% (31 cases, and 1 with no value). Over amorphous materials of all sorts, they were 1% high and 2% for 50 bond lengths, and 1% high and 13% for 53 coordination numbers. No formation energy or thermal conductivity was compared.", "properties": {"density": {"bar": "met", "least_change_taken_as_resolved": "12%"}, "Young's modulus": {"bar": "missed, with an error in a change of 21% (23% among films), against a bar of 11% and 64% for predicting no change", "least_change_taken_as_resolved": "26%"}, "refractive index": {"bar": "missed, with an error in a change of 4.1% among films, against a bar of 3.5% and 19% for predicting no change", "least_change_taken_as_resolved": "7%"}, "dielectric constant κ": {"bar": "missed, with an error in a change of 37% (45% among films), against a bar of 15% and 90% for predicting no change", "least_change_taken_as_resolved": "45%"}, "Tauc gap": {"bar": "missed, with an error in a change of 23%, against a bar of 9% and 39% for predicting no change", "least_change_taken_as_resolved": "26%"}, "mean bond length": {"bar": "missed, with an error in a change of 2.7% among films, against a bar of 2% and 22% for predicting no change", "least_change_taken_as_resolved": "4%"}, "mean coordination number": {"bar": "missed, with an error in a change of 13% (15% among films), against a bar of 10% and 69% for predicting no change", "least_change_taken_as_resolved": "17%"}}}, "atoms_in_the_cell": {"Al": 28, "O": 61, "Si": 2, "Y": 10}, "density_g_per_cm3": 3.634, "youngs_modulus_gpa": 119.005, "mean_coordination": 4.75, "mean_bond_length_angstrom": 1.967, "formation_energy_ev_per_atom": -3.379, "bulk_modulus_gpa": 99.275, "shear_modulus_gpa": 45.764, "failures": [], "structure_from_the_learned_potential": {"cubic_cell_side_angstrom": 10.708, "positions_angstrom": {"Al": [[0.479, 1.109, 9.548], [0.111, 1.671, 5.122], [2.362, 0.759, 6.96], [1.134, 4.183, 10.362], [1.876, 6.014, 8.035], [6.431, 8.551, 5.752], [4.329, 6.503, 9.893], [1.455, 0.203, 1.907], [8.366, 7.594, 0.443], [7.052, 8.238, 2.941], [5.893, 0.58, 6.583], [3.429, 0.909, 4.498], [9.977, 5.233, 1.594], [5.103, 9.019, 8.292], [5.903, 3.843, 9.116], [6.875, 6.536, 8.27], [7.957, 3.004, 0.654], [9.359, 5.337, 9.591], [2.656, 3.929, 6.612], [10.278, 4.575, 4.39], [7.61, 3.892, 3.473], [9.253, 0.14, 0.354], [2.745, 10.154, 10.195], [0.822, 9.139, 7.895], [3.164, 2.552, 9.223], [1.325, 7.308, 4.064], [10.543, 3.529, 7.765], [4.246, 1.902, 2.129]], "O": [[0.383, 3.06, 4.114], [4.87, 2.412, 9.008], [3.966, 3.573, 1.82], [3.463, 9.8, 4.384], [2.632, 9.769, 1.185], [4.274, 9.971, 9.443], [0.341, 2.899, 9.378], [9.846, 0.15, 5.098], [9.788, 9.098, 7.452], [0.29, 10.175, 2.943], [8.202, 1.312, 1.172], [8.503, 9.3, 0.353], [4.731, 8.557, 6.536], [9.255, 5.147, 5.626], [2.737, 6.831, 9.345], [10.6, 8.232, 4.678], [0.925, 4.644, 1.348], [8.477, 9.235, 3.459], [9.35, 0.716, 9.383], [3.422, 5.414, 7.192], [4.15, 0.729, 6.298], [1.771, 7.662, 2.457], [7.172, 2.882, 9.843], [3.965, 5.933, 3.263], [2.596, 1.347, 2.716], [1.067, 4.581, 7.104], [4.927, 1.503, 3.74], [0.83, 0.391, 7.912], [9.976, 2.326, 6.602], [6.93, 3.687, 1.891], [6.728, 10.251, 5.389], [0.903, 7.351, 7.419], [2.751, 4.079, 9.868], [9.112, 4.486, 8.115], [3.355, 3.814, 5.045], [4.14, 7.088, 0.813], [1.361, 9.181, 9.615], [7.23, 7.022, 1.679], [6.407, 4.894, 7.741], [6.134, 7.577, 4.338], [7.977, 2.408, 4.285], [0.896, 5.651, 4.124], [2.772, 7.509, 5.116], [2.579, 2.444, 7.558], [0.431, 5.631, 9.557], [5.911, 9.455, 2.467], [2.357, 9.566, 6.868], [9.147, 4.755, 3.027], [7.363, 7.487, 6.843], [5.356, 1.103, 1.101], [2.356, 1.156, 9.945], [5.503, 7.446, 8.91], [9.146, 4.307, 0.321], [8.167, 6.665, 9.541], [9.923, 6.849, 0.91], [7.043, 1.773, 7.094], [6.381, 10.177, 7.986], [0.267, 0.614, 0.612], [1.804, 1.138, 5.32], [6.511, 4.66, 4.602], [5.374, 5.117, 10.179]], "Si": [[3.296, 8.902, 5.727], [9.967, 9.621, 4.015]], "Y": [[7.747, 3.662, 6.32], [6.857, 0.65, 3.102], [8.898, 0.335, 7.269], [6.184, 0.859, 9.913], [2.35, 4.148, 3.149], [9.666, 7.137, 6.479], [3.935, 8.332, 2.567], [1.411, 7.436, 0.342], [4.707, 5.697, 5.249], [5.349, 5.279, 1.7]]}}, "structure_relaxed_by_dft": {"cubic_cell_side_angstrom": 10.694, "positions_angstrom": {"Al": [[0.471, 1.111, 9.535], [0.099, 1.665, 5.114], [2.351, 0.758, 6.957], [1.134, 4.179, 10.347], [1.881, 6.013, 8.02], [6.422, 8.537, 5.727], [4.336, 6.491, 9.88], [1.449, 0.199, 1.911], [8.348, 7.592, 0.435], [7.044, 8.227, 2.927], [5.879, 0.581, 6.573], [3.416, 0.916, 4.498], [9.963, 5.237, 1.592], [5.099, 9.003, 8.279], [5.905, 3.832, 9.103], [6.87, 6.527, 8.252], [7.956, 3.005, 0.65], [9.355, 5.349, 9.583], [2.654, 3.917, 6.607], [10.267, 4.566, 4.385], [7.604, 3.899, 3.46], [9.24, 0.146, 0.363], [2.742, 10.141, 10.183], [0.817, 9.13, 7.887], [3.171, 2.545, 9.216], [1.327, 7.295, 4.068], [10.518, 3.534, 7.752], [4.234, 1.894, 2.119]], "O": [[0.374, 3.048, 4.101], [4.872, 2.403, 8.988], [3.957, 3.566, 1.818], [3.456, 9.791, 4.377], [2.636, 9.765, 1.19], [4.269, 9.95, 9.43], [0.335, 2.9, 9.36], [9.825, 0.141, 5.098], [9.766, 9.074, 7.453], [0.281, 10.158, 2.938], [8.196, 1.319, 1.182], [8.465, 9.302, 0.352], [4.73, 8.552, 6.525], [9.237, 5.135, 5.614], [2.748, 6.827, 9.325], [10.592, 8.215, 4.689], [0.924, 4.647, 1.345], [8.468, 9.198, 3.467], [9.335, 0.719, 9.379], [3.422, 5.407, 7.176], [4.137, 0.729, 6.293], [1.768, 7.655, 2.461], [7.177, 2.876, 9.823], [3.943, 5.923, 3.264], [2.583, 1.348, 2.715], [1.067, 4.576, 7.095], [4.913, 1.495, 3.729], [0.816, 0.387, 7.901], [9.96, 2.328, 6.594], [6.924, 3.69, 1.882], [6.708, 10.241, 5.372], [0.917, 7.351, 7.403], [2.752, 4.073, 9.856], [9.101, 4.511, 8.101], [3.353, 3.781, 5.041], [4.127, 7.067, 0.814], [1.358, 9.168, 9.608], [7.218, 7.009, 1.669], [6.394, 4.887, 7.728], [6.106, 7.57, 4.315], [7.973, 2.411, 4.27], [0.901, 5.638, 4.131], [2.77, 7.494, 5.118], [2.575, 2.437, 7.556], [0.442, 5.628, 9.536], [5.907, 9.446, 2.454], [2.355, 9.556, 6.868], [9.138, 4.759, 3.024], [7.35, 7.472, 6.82], [5.349, 1.107, 1.088], [2.351, 1.153, 9.928], [5.505, 7.434, 8.898], [9.14, 4.308, 0.318], [8.156, 6.669, 9.523], [9.909, 6.85, 0.895], [7.032, 1.77, 7.083], [6.379, 10.16, 7.973], [0.268, 0.616, 0.613], [1.789, 1.129, 5.316], [6.5, 4.658, 4.589], [5.381, 5.106, 10.169]], "Si": [[3.291, 8.891, 5.722], [9.955, 9.596, 4.02]], "Y": [[7.728, 3.658, 6.307], [6.855, 0.655, 3.109], [8.882, 0.326, 7.266], [6.194, 0.848, 9.899], [2.345, 4.139, 3.145], [9.66, 7.104, 6.495], [3.94, 8.323, 2.564], [1.429, 7.419, 0.346], [4.694, 5.685, 5.241], [5.336, 5.267, 1.712]]}}, "run_times": ["melt and quench on the learned potential PET-MAD-S 1.6 (with VASP's single points, to correct its pressure), 6 runs (99 to 104 atoms): 4,656 to 5,374 s each on 4 vCPUs (AMD EPYC).", "r²SCAN+rVV10 relaxation in VASP, 6 runs (99 to 104 atoms): 205 to 438 s each on 16 vCPUs (AMD EPYC).", "r²SCAN response to a field in VASP, 4 runs (99 to 104 atoms): 743 to 1,232 s each on 16 vCPUs (AMD EPYC, Intel Xeon).", "r²SCAN+rVV10 force constants in VASP, 4 runs (99 to 104 atoms): 530 to 794 s each on 16 vCPUs (AMD EPYC).", "r²SCAN+rVV10 elastic constants in VASP, 6 runs (99 to 104 atoms): 713 to 954 s each on 16 vCPUs (AMD EPYC, Intel Xeon).", "HSE06 levels in VASP, 4 runs (99 to 104 atoms): 152 to 205 s each on 16 vCPUs (AMD EPYC, Intel Xeon).", "r²SCAN optical spectrum in VASP, 4 runs (99 to 104 atoms): 536 to 1,183 s each on 16 vCPUs (AMD EPYC)."]}